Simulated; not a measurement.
{"formula": "Na8Sb2Se", "space_group": "Immm", "property": "electric field gradients and quadrupole couplings", "method": {"name": "r²SCAN+rVV10", "program": "dft", "known_error": "In our tests on 74 crystals, 83 quadrupole couplings of various elements lay typically 10% from the measured ones, and within 25% four times in five, though small ones can be far off."}, "notes": ["The gradients are for atoms at rest. Vzz is the tensor's principal value of largest size. A coupling is the size of eQVzz/h, for the isotope's tabulated quadrupole moment Q (Stone, IAEA, INDC(NDS)-0833, 2021). A site's number counts its element's sites in the structure's order.", "Spin–orbit coupling is left out, which can move the gradients at and beside Sb. In our tests it moved some heavy elements' by next to nothing, and Bi's in Bi₂Se₃ by over half.", "The remaining notes are on the crystal's structure and ground state.", "Without spin–orbit coupling, a narrow gap in r²SCAN+rVV10 of a compound of Sb, Te, Hg or Tl can be too wide as well as too narrow."], "structure": {"cell": {"a": 5.249, "b": 6.93, "c": 15.88}, "sites": [["Na", "4g", 0, 0.2607, 0], ["Na", "4i", 0, 0, 0.1982], ["Na", "8l", 0, 0.2434, 0.3582], ["Sb", "4j", 0.5, 0, 0.3251], ["Se", "2b", 0, 0.5, 0.5]], "relaxed_in": "r²SCAN+rVV10", "starting_structure": "a calculated one from the Alexandria database"}, "values": {"sites": {"Na1": {"Vzz_1e21_V_per_m2": -0.78, "asymmetry": 0.03, "isotope": "23Na", "quadrupole_coupling_size_MHz": 1.97, "highest_NQR_line_MHz": 0.984}, "Na2": {"Vzz_1e21_V_per_m2": 0.74, "asymmetry": 0.28, "isotope": "23Na", "quadrupole_coupling_size_MHz": 1.86, "highest_NQR_line_MHz": 0.942}, "Na3": {"Vzz_1e21_V_per_m2": 0.66, "asymmetry": 0.01, "isotope": "23Na", "quadrupole_coupling_size_MHz": 1.67, "highest_NQR_line_MHz": 0.835}, "Sb": {"Vzz_1e21_V_per_m2": -5.86, "asymmetry": 0.04, "Vzz_axis": "along a", "isotope": "121Sb", "quadrupole_coupling_size_MHz": 77.0, "highest_NQR_line_MHz": 23.1}, "Se": {"Vzz_1e21_V_per_m2": 5.94, "asymmetry": 0.47}}}, "ground_state": {"method": "r²SCAN+rVV10", "program": "dft", "energy_above_hull_meV_per_atom": 29, "magnetic_order": "none"}, "notes_on_the_results": {"notes": ["By Löwdin's projections, Sb's p orbital along the axis of Vzz holds 1.62 electrons, and the two across it 1.59 each on average. These counts move charge from anions to cations, so they compare only between sites with like neighbours, and to about 0.03 electron. In our tests an imbalance of under 0.2 electron followed the gradient poorly."]}, "run_times": {"this_property": ["r²SCAN+rVV10 single point with electric field gradients (11 atoms, 144 k-points): 21 s on 4 vCPUs (Intel Xeon).", "r²SCAN+rVV10 single point (11 atoms, 144 k-points): 31 s on 4 vCPUs (Intel Xeon).", "Together these used 3.5 vCPU-minutes."]}}